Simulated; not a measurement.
{"formula": "RbF", "space_group": "Fm-3m", "property": "sound speeds, the Debye temperature, and rough estimates of the thermal conductivity", "method": {"name": "Christoffel's equation for sound, starting from the crystal as relaxed in r²SCAN+rVV10", "program": "dft", "run_in": "r²SCAN+rVV10", "by_quantity": ["Debye temperature, longitudinal speed of sound, transverse speed of sound: r²SCAN+rVV10, from the elastic constants"], "in_general": "The elastic constants, from strained cells in the ground state's own method, give the speeds and the Debye temperature. Cahill's model gives the conductivity of a glass, and Slack's formula a rough one for the crystal, with no scattering calculated and the anharmonicity guessed from Poisson's ratio. In our test on 51 measured crystals, with r²SCAN's elastic constants, Slack's was typically off by a factor of 2.6, either way. The ground state's own program gives the stresses. Our own scripts fit the elastic constants to them, and apply the published formulas."}, "values": {"longitudinal_sound_speed_of_a_polycrystal_in_km/s": 3.63, "shear_sound_speed_of_a_polycrystal_in_km/s": 1.91, "Debye_mean_of_the_sound_speeds_in_km/s": 2.05, "highest_sound_speed_in_any_direction_in_km/s": 4.29, "lowest_sound_speed_in_any_direction_in_km/s": 1.46, "acoustic_impedance_of_a_polycrystal_in_MRayl": 14.4, "Debye_temperature_from_the_elastic_constants_in_K": 219, "least_lattice_thermal_conductivity_at_300_K_by_Cahill's_model_in_W/(m_K)": 0.51, "lattice_thermal_conductivity_at_300_K_by_Slack's_formula_in_W/(m_K)": 3.0}, "structure": {"cell": {"a": 5.588}, "sites": [["Rb", "4a", 0, 0, 0], ["F", "4b", 0.5, 0.5, 0.5]], "relaxed_in": "r²SCAN+rVV10", "starting_structure": "a measured one from the Crystallography Open Database"}, "notes_on_the_results": {"notes": ["Sound, from the elastic constants by the DFT code's r²SCAN+rVV10: in a polycrystal 3.63 km/s lengthwise and 1.91 in shear, from a bulk modulus of 33.0 GPa, a shear modulus of 14.5 GPa and a density of 3.98 g/cm³. Its acoustic impedance is 14.4 MRayl.", "The three waves' speeds in km/s are 4.29, 1.46 and 1.46 along a. Over all directions they range from 1.46 to 4.29.", "Debye temperature: 219 K, from a mean speed of 2.05 km/s, which is over the single crystal's directions and weights the slowest waves most.", "Cahill's model gives 0.51 W/(m K) at 300 K for the conductivity that its lattice would have as a glass, which is roughly the least that it could have.", "Slack's formula gives 3 W/(m K) at 300 K, for 2 atoms in the primitive cell and a Grüneisen parameter of 1.82, which is only guessed from Poisson's ratio, 0.31. No scattering of phonons was calculated."]}, "run_times": {"this_calculation": ["r²SCAN+rVV10 relaxation in a fixed cell for the elastic constants, 2 runs (2 atoms, 432 k-points, 1 step): 4 s each on 4 vCPUs (Intel Xeon)."]}}